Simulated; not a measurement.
{"formula": "RaHAt", "space_group": "P4/nmm", "property": "refractive index and optical absorption", "method": {"name": "r²SCAN with spin–orbit coupling, by independent particles, with the shift that would give HSE06's gap without the coupling, and without excitons, local fields or phonons", "program": "dft", "known_error": "In our tests it missed 15 measured gaps of compounds of Tl, Pb or Bi by 0.4 eV on average, mostly too low, and eight refractive indices were 4% too high."}, "notes": ["Each transition is smeared by 0.1 eV, which limits how well an onset is placed.", "The onsets rest on HSE06's gap, which is too narrow in such halides, and leave out excitons, which lower a real edge and so take back part of that error. In our tests on five, that gap lay from 1.5 eV under the measured edge of absorption to 0.3 above it.", "The remaining notes are on the crystal's structure and ground state.", "Nearly all the compounds of At and Ra from which the hull is built are copies of like elements' compounds, so a missing competing phase is likelier than usual.", "Spin–orbit coupling, left out unless a result names it, is strong in At. In our r²SCAN tests it raised four astatides' formation energies by 0.2 eV per At atom, lowered KAtF₄'s by as much, and narrowed the astatides' gaps by up to 0.9 eV.", "The gap in r²SCAN+rVV10 is typically 20 to 30% too narrow, by our tests.", "With spin–orbit coupling a gap in r²SCAN+rVV10 is usually too narrow, so it needn't be nearer the real one than the gap without."], "structure": {"origin_choice": 2, "cell": {"a": 4.925, "c": 7.991}, "sites": [["Ra", "2c", 0.25, 0.25, 0.1682], ["H", "2a", 0.75, 0.25, 0], ["At", "2c", 0.25, 0.25, 0.6574]], "relaxed_in": "r²SCAN+rVV10", "starting_structure": "a guess, made by putting other elements into another crystal's structure, with its cell estimated from like compounds, by learned potentials and a fit to DFT's volumes"}, "values": {"refractive_index_at_long_wavelengths": 2.16, "electronic_permittivity": 4.66, "refractive_index_at_589_nm": 2.26, "refractive_index_at_589_nm_by_polarisation": {"across c": 2.25, "along c": 2.27}, "birefringence_at_long_wavelengths": 0.01, "birefringence_at_589_nm": 0.018, "abbe_number": 15, "onset_of_direct_absorption_at_1_per_μm_eV": 3.59, "onset_above_band_gap_eV": 0.46, "onset_of_direct_absorption_at_10_per_μm_eV": 4.03, "direct_absorption_at_589_nm_per_μm": 0, "efficiency_of_an_ideal_solar_cell_0.5_μm_thick_by_direct_absorption_percent": 0.9}, "ground_state": {"method": "r²SCAN+rVV10", "program": "dft", "energy_above_hull_meV_per_atom": 0, "magnetic_order": "none"}, "notes_on_the_results": {"notes": ["Every transition is moved up by 0.39 eV, which without the coupling would make the least direct gap 3.67 eV, as in HSE06. The coupling narrows r²SCAN's least direct gap by 0.52 eV, to 2.75 eV, which the shift makes 3.14 eV. It narrows r²SCAN's band gap by 0.52 eV, and the same change turns the 3.66 eV in HSE06 into 3.13 eV.", "Direct absorption that is under 1 per μm, but can still matter in a thick piece, begins at the least direct gap of 3.14 eV.", "Some polarisation reaches 1 per μm at 3.53 eV, and at 3.69 eV all of them do, a spread of 0.16 eV. By axis, it is first reached at 3.69 eV across c and 3.53 eV along c.", "Up to 10 eV, the mean ε₂, smoothed by 0.1 eV, has a peak of 8.1 at 5.5 eV.", "Sunlight (AM1.5G) offers 1.2 mA/cm² above the band gap of 3.13 eV, of which a film 500 nm thick on a mirror, with no reflection at its front, absorbs 0.3. With only the radiative loss of a perfect absorber with that gap, a film's efficiency would be 0.9%.", "Without the coupling, by the same functional and shift, absorption would reach 1 per μm at 4.13 eV, which is 0.47 eV above its band gap of 3.66 eV; the spread between polarisations would be 0.30 eV; the index at 589 nm would be 2.20; the Abbe number would be 18.9; a film's efficiency would be 0.0%."]}, "run_times": {"this_property": ["r²SCAN single point, 2 runs (6 atoms): 7 s (75 k-points) and 19 s (192 k-points) on 4 vCPUs (Intel Xeon).", "r²SCAN single point with band energies, 2 runs (6 atoms, 75 k-points): 13 s (bands at 16 k-points) and 16 s (bands at 60 k-points) on 4 vCPUs (Intel Xeon).", "HSE06 single point with band energies (6 atoms, 32 k-points, bands at 3 k-points): 23 s on 16 vCPUs (Intel Xeon).", "r²SCAN+SOC single point with band energies (6 atoms, 75 k-points, with a search for the band edges over many further k-points): 75 s on 16 vCPUs (Intel Xeon).", "r²SCAN+SOC single point with independent-particle optics (6 atoms, 72 k-points, 9,000-point k-mesh for the optics, 90 empty bands): 22 min on 32 vCPUs (Intel Xeon).", "r²SCAN single point with independent-particle optics (6 atoms, 72 k-points, 9,000-point k-mesh for the optics, 45 empty bands): 3.0 min on 16 vCPUs (Intel Xeon).", "r²SCAN single point with independent-particle optics (6 atoms, 96 k-points, 45 empty bands, k·p interpolation between the k-points): 4.4 min on 4 vCPUs (Intel Xeon).", "Together these used 13 vCPU-hours."]}}